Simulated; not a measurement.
{"formula": "ScInTe3", "space_group": "Cmc2_1", "property": "refractive index and optical absorption", "method": {"name": "r²SCAN+rVV10 by independent particles, moved to HSE06's gap, without excitons, local fields, phonons or spin–orbit coupling", "program": "dft", "known_error": "In our tests on 54 crystals with direct gaps over 1.2 eV, it missed the refractive index measured below the gap by 3% on average, while Abbe numbers were about a quarter too high, and absorption near the edge was often only half the measured."}, "notes": ["Local fields would lower the index and the absorption most for light polarised perpendicular to its layers. In our tests on four layered semiconductors, that index less the one within the layers was 0.2 to 0.6 too high, so a large birefringence may be half the real one, and a small one many times too small or of the wrong sign. If p, d or f levels of Te form a band edge, spin–orbit coupling mixes them, which can brighten a weak or forbidden transition, though not one that parity forbids, and can shrink the spread between polarisations.", "The onsets share the error of HSE06's gap. In our tests on 150 semiconductors to which it gave 1 to 4 eV, HSE06 missed the measured gap by 0.3 eV on average, and was up to about 1 eV too narrow in ionic ones.", "The remaining notes are on the crystal's structure and ground state.", "Without spin–orbit coupling, a narrow gap in r²SCAN+rVV10 of a compound of Sb, Te, Hg or Tl can be too wide as well as too narrow.", "With spin–orbit coupling a gap in r²SCAN+rVV10 is usually too narrow, so it needn't be nearer the real one than the gap without."], "caution": "Some of these results are doubtful; see the notes after them.", "values": {"refractive_index_at_long_wavelengths": 3.07, "electronic_permittivity": 9.45, "refractive_index_at_589_nm": 3.87, "refractive_index_at_589_nm_by_polarisation": {"along a": 3.96, "along b": 3.44, "along c": 4.18}, "birefringence_at_long_wavelengths": 0.325, "birefringence_at_589_nm": 0.74, "abbe_number": null, "onset_of_direct_absorption_at_1_per_μm_eV": 1.69, "onset_above_band_gap_eV": 0.53, "onset_of_direct_absorption_at_10_per_μm_eV": 2.12, "direct_absorption_at_589_nm_per_μm": 9.8, "efficiency_of_an_ideal_solar_cell_0.5_μm_thick_by_direct_absorption_percent": 19.6}, "structure": {"cell": {"a": 4.281, "b": 21.829, "c": 7.065}, "sites": [["Sc", "4a", 0, 0.1675, 0], ["In", "4a", 0, 0.3808, 0.0805], ["Te", "4a", 0, 0.0582, 0.7543], ["Te", "4a", 0, 0.2683, 0.2817], ["Te", "4a", 0, 0.3965, 0.6951]], "relaxed_in": "r²SCAN+rVV10", "starting_structure": "a calculated one from the Alexandria database"}, "ground_state": {"method": "r²SCAN+rVV10", "program": "dft", "energy_above_hull_meV_per_atom": 14, "magnetic_order": "none"}, "notes_on_the_results": {"notes": ["Every transition is moved up by 0.42 eV, which makes the least direct gap 1.27 eV, as in HSE06. The band gap in HSE06 is 1.16 eV, and without phonons nothing is absorbed between the two.", "The transition across r²SCAN+rVV10's least direct gap, at Γ, is forbidden or nearly so: its Kane energy 2|p|²/m is under 0.01 eV. The first transition at that point whose mean Kane energy is 1 eV or more lies 0.55 eV higher.", "Direct absorption that is under 1 per μm, but can still matter in a thick piece, begins at the least direct gap of 1.27 eV.", "Some polarisation reaches 1 per μm at 1.58 eV, and at 1.74 eV all of them do, a spread of 0.16 eV. By axis, it is first reached at 1.74 eV along a, 1.58 eV along b and 1.70 eV along c.", "Up to 8 eV, the mean ε₂, smoothed, has peaks of 12 at 2.6 eV, 11 at 3.1 eV and 11 at 4.2 eV.", "Light of 589 nm lies above the direct gap, so the index there is the real part of a complex one, which we haven't tested and which can change fast with the wavelength. The mean index rises by 0.1516 from 656 to 486 nm, for an Abbe number of 18.9, which doesn't count, since the crystal absorbs at or near those wavelengths.", "Sunlight (AM1.5G) offers 42.0 mA/cm² above the band gap of 1.16 eV, of which a film 500 nm thick on a mirror, with no reflection at its front, absorbs 25.0. With only the radiative loss of a perfect absorber with that gap, a film's efficiency would be 19.6%.", "Spin–orbit coupling, which is left out, narrows the least direct gap by 0.29 eV, and may move the onsets by as much. The absorption at 589 nm could then be much stronger."]}, "run_times": {"this_property": ["HSE06 single point (10 atoms, 80 k-points): 66 s on 32 vCPUs (AMD EPYC).", "r²SCAN+rVV10 single point with independent-particle optics, 2 runs (10 atoms, 135 k-points): 58 s (1 k-point for the optics, 27 empty bands) and 7.7 min (68 empty bands) on 4 vCPUs (AMD EPYC).", "Together these used 70 vCPU-minutes."]}}